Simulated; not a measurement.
{"formula": "Cu2(SeO3)2·H2O", "space_group": "P2_1/c", "property": "altermagnetism and spin splitting", "method": {"name": "r²SCAN+U (U = 3 eV on Cu)", "program": "dft", "known_error": "Its classing of a given order agreed with a second analysis for all 137 antiferromagnets in our tests, so it is as sure as the calculated order and structure."}, "notes": ["These values belong to the calculated collinear order, which may well not be the real one, and another order would have others.", "In the calculated order, spins are parallel out to 3.15 Å, and opposed in all of the Cu1–Cu1 pairs at 3.19 Å and in none of the Cu1–Cu2 pairs at 3.68 Å. An element's sites are numbered as they come in the structure. The real crystal's pattern can be another.", "The remaining notes are on the crystal's structure and ground state.", "In our tests on ten oxides and oxychlorides of divalent Cu, the gap in r²SCAN with a U missed measured ones by 0.4 eV on average, and was from 1.0 too narrow to 0.4 too wide.", "r²SCAN+U can choose the wrong magnetic order, or give one to a crystal that really has none."], "caution": "The crystal's structure or ground state is in some doubt; see the notes after the results.", "structure": {"cell": {"a": 8.455, "b": 7.471, "c": 10.498, "beta": 111.23}, "sites": [["Cu", "4e", 0.0746, 0.1986, 0.0248], ["Cu", "4e", 0.3415, 0.2085, 0.3896], ["H", "4e", 0.1688, 0.5816, 0.1051], ["H", "4e", 0.2743, 0.7538, 0.0791], ["Se", "4e", 0.0588, 0.5975, 0.7854], ["Se", "4e", 0.4857, 0.0614, 0.1701], ["O", "4e", 0.0298, 0.0187, 0.8792], ["O", "4e", 0.1221, 0.1253, 0.6746], ["O", "4e", 0.1262, 0.1011, 0.3689], ["O", "4e", 0.1627, 0.6967, 0.0585], ["O", "4e", 0.3228, 0.1801, 0.0528], ["O", "4e", 0.3954, 0.0191, 0.2865], ["O", "4e", 0.4606, 0.6473, 0.5969]], "relaxed_in": "r²SCAN+U (U = 3 eV on Cu)", "starting_structure": "a measured one from the Crystallography Open Database"}, "values": {"is_altermagnet": false, "largest_spin_moment_within_a_sphere_μB": 0.74, "best_other_order_less_best_altermagnet_meV_per_magnetic_atom": -0.8}, "ground_state": {"method": "r²SCAN+U", "program": "dft", "energy_above_hull_meV_per_atom": 0, "magnetic_order": "antiferromagnetic", "kind_of_order_is_decided_in_this_method": false}, "notes_on_the_results": {"notes": ["It isn't an altermagnet, since an inversion takes one spin's atoms to the other's, which makes the two spins' bands the same at every k-point. Of the orders that were searched, the best altermagnet lies 0.8 meV per Cu higher. That compares the best order of each sort on the structure and k-points of the search's rougher runs, and so leaves out what each gains by relaxing.", "The remaining notes are on the crystal's structure and ground state.", "The magnetic order is undecided, since the lowest states are too close to rank with confidence.", "The gap depends on the order: in r²SCAN+U and on the same k-points, another state, with a net moment of 0.5 μB per formula unit, has a gap that is 0.07 eV narrower."]}}